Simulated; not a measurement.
{"formula": "Sc2H", "space_group": "Pna2_1", "property": "electric field gradients and quadrupole couplings", "method": {"name": "r²SCAN", "program": "dft", "known_error": "In our tests on 74 crystals, none a known magnet or with a U, 83 quadrupole couplings lay typically 10% from the measured ones, but small ones can be far off, and in four salts with nearly degenerate d orbitals Fe's Mössbauer splittings were mostly 1.6 to 3 times too large."}, "notes": ["The gradients are for atoms at rest. Vzz is the tensor's principal value of largest size. A coupling is the size of eQVzz/h, for the isotope's tabulated quadrupole moment Q (Stone, IAEA, INDC(NDS)-0833, 2021). A site's number counts its element's sites in the structure's order.", "The gradients are those of the magnetic state, whose order, uneven filling of the orbitals or slight distortion can give a site a gradient or an asymmetry that the structure's symmetry forbids. Where it makes a site's atoms differ, the largest is given. An NQR line leaves out the hyperfine field of that order, which would split it.", "Our tests had no ²H."], "caution": "Some of these results are doubtful; see the notes after them.", "values": {"sites": {"Sc1": {"Vzz_1e21_V_per_m2": 1.12, "asymmetry": 0.13, "Vzz_axis": "at 83° to the line to its nearest atom, an H", "isotope": "45Sc", "quadrupole_coupling_size_MHz": 5.97, "highest_NQR_line_MHz": 1.28}, "Sc2": {"Vzz_1e21_V_per_m2": -0.83, "asymmetry": 0.38, "Vzz_axis": "at 13° to the line to its nearest atom, an H", "isotope": "45Sc", "quadrupole_coupling_size_MHz": 4.43, "highest_NQR_line_MHz": 0.935}, "H": {"Vzz_1e21_V_per_m2": -0.19, "asymmetry": 0.13, "isotope": "2H", "quadrupole_coupling_size_MHz": 0.013, "highest_NQR_line_MHz": 0.01}}}, "structure": {"cell": {"a": 5.789, "b": 6.675, "c": 5.332}, "sites": [["Sc", "4a", 0.0813, 0.1229, 0], ["Sc", "4a", 0.084, 0.6264, 0.0225], ["H", "4a", 0.0822, 0.6214, 0.4099]], "relaxed_in": "r²SCAN", "starting_structure": "a calculated one from the Alexandria database"}, "ground_state": {"method": "r²SCAN", "program": "dft", "energy_above_hull_meV_per_atom": 14, "magnetic_order": "ferromagnetic", "kind_of_order_is_decided_in_this_method": false}, "notes_on_the_results": {"notes": ["At H, a coarser mesh of k-points may change the gradient by up to a quarter, or by 0.04 × 10²¹ V/m² where it is small.", "The remaining notes are on the crystal's structure and ground state.", "The magnetic order is undecided, since the lowest states are too close to rank with confidence. DFT often gives a metal weak moments that the real one lacks, so this one's may not be real."]}, "run_times": {"this_property": ["r²SCAN single point with electric field gradients, 2 runs (12 atoms, spin-polarised): 66 s (420 k-points) and 97 s (896 k-points) on 16 vCPUs (Intel Xeon)."]}}